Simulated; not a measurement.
{"formula": "C6H14Cl6N2Pt", "space_group": "R-3m", "property": "phonon spectrum", "method": {"name": "harmonic phonons by finite displacements in r²SCAN+rVV10", "program": "Our DFT code for the forces and phonopy 4.13 for the interpolation, with our own scripts for the force constants and sums", "known_error": "In our tests of r²SCAN, 11 of 136 crystals with a measured structure had an imaginary mode, and in 7 crystals whose lowest mode was at 20i to 73i cm⁻¹, VASP's lay within 9 cm⁻¹ of it."}, "notes": ["The force constants are from frozen waves at 4 distinct wavevectors, on a superlattice that is at least 18 Å across.", "The LO–TO splitting is from Born charges and ε∞ found by perturbation theory in our DFT code with r²SCAN.", "The optical frequencies at Γ are without the shift of the longitudinal modes.", "The zone's boundary is listed only where a wave doubles the cell.", "The low modes, which move whole molecules or free atoms against one another, weren't tested against measurement.", "The dispersion's lines are in the reciprocal axes of the conventional cell, and run from Γ up to the wave that doubles the primitive cell. A point with * is interpolated, which is least sure for the lowest branches, and can make a real mode imaginary. At ζ = 0 the longitudinal modes have their shift for that direction. Only the lowest and the highest modes are listed, and … stands for the rest.", "A negative frequency is an imaginary one.", "Wavevectors q are in the reciprocal axes of the conventional cell.", "The values leave out spin–orbit coupling.", "The remaining notes are on the crystal's structure and ground state.", "In a crystal of molecules, the gap in r²SCAN+rVV10 was typically 35 to 45% narrower than by G₀W₀ in our tests.", "With spin–orbit coupling a gap in r²SCAN+rVV10 is usually too narrow, so it needn't be nearer the real one than the gap without."], "caution": "Some of these results are doubtful; see the notes after them.", "structure": {"cell": {"a": 10.186, "c": 21.113}, "sites": [["N", "6c", 0, 0, 0.1894], ["N", "6c", 0, 0, 0.3068], ["H", "6c", 0, 0, 0.1405], ["H", "6c", 0, 0, 0.3556], ["H", "36i", 0.0216, 0.2163, 0.6961], ["H", "36i", 0.0193, 0.2141, 0.8074], ["Pt", "3a", 0, 0, 0], ["Pt", "3b", 0, 0, 0.5], ["C", "18h", 0.0804, 0.9196, 0.7882], ["C", "18h", 0.0805, 0.9195, 0.7157], ["Cl", "18h", 0.1074, 0.8926, 0.0645], ["Cl", "18h", 0.1068, 0.8932, 0.4352]], "relaxed_in": "r²SCAN+rVV10", "starting_structure": "a measured one from the Crystallography Open Database"}, "values": {"has_imaginary_modes": true, "most_imaginary_frequency_cm-1": -19, "most_imaginary_at": "Γ", "highest_frequency_cm-1": 3295, "optical_frequencies_at_gamma_cm-1": [-19, 46, 52, 52, 59, 60, 65, 66, 66, 69, 69, 71, 71, 83, 83, 95, 95, 103, 114, 114, 119, 129, 133, 151, 158, 158, 160, 160, 162, 162, 162, 162, 173, 174, 174, 174, 182, 182, 191, 196, 206, 313, 313, 316, 316, 317, 317, 320, 322, 322, 323, 323, 330, 330, 330, 336, 344, 413, 413, 417, 417, 559, 559, 562, 562, 621, 623, 804, 804, 808, 813, 824, 837, 841, 841, 852, 852, 895, 895, 896, 896, 978, 978, 978, 978, 998, 1004, 1031, 1050, 1056, 1056, 1058, 1058, 1058, 1062, 1167, 1167, 1176, 1176, 1192, 1193, 1209, 1209, 1213, 1213, 1247, 1250, 1263, 1263, 1265, 1265, 1325, 1325, 1327, 1327, 1339, 1339, 1342, 1342, 1379, 1379, 1381, 1381, 1405, 1407, 1408, 1414, 1429, 1429, 1429, 1429, 1469, 1469, 1469, 1469, 1483, 1483, 1487, 1497, 1506, 1506, 1510, 1537, 3077, 3077, 3080, 3083, 3083, 3085, 3089, 3089, 3089, 3089, 3090, 3091, 3138, 3139, 3139, 3141, 3141, 3141, 3146, 3150, 3150, 3150, 3153, 3153, 3258, 3261, 3288, 3288], "highest_longitudinal_frequency_at_gamma_cm-1": 3295, "frequencies_at_zone_boundary_cm-1": {"q = (0, 1/2, 1)": [-10, 28, 29, 41, 42, 50, 53, 56, 57, 61, 63, 69, 70, 74, 75, 76, 84, 88, 92, 100, 104, 106, 120, 124, 129, 140, 146, 151, 158, 160, 160, 160, 161, 161, 162, 172, 174, 176, 176, 181, 182, 189, 196, 203, 313, 313, 315, 315, 319, 320, 321, 322, 323, 323, 323, 330, 330, 333, 337, 343, 411, 413, 417, 419, 558, 558, 563, 564, 623, 623, 804, 804, 810, 811, 827, 831, 841, 846, 849, 854, 894, 895, 896, 897, 976, 977, 979, 979, 1000, 1002, 1038, 1044, 1056, 1057, 1057, 1057, 1059, 1062, 1166, 1169, 1173, 1178, 1193, 1193, 1210, 1211, 1213, 1218, 1248, 1249, 1261, 1263, 1264, 1264, 1325, 1325, 1326, 1326, 1339, 1340, 1340, 1342, 1379, 1380, 1380, 1381, 1406, 1407, 1408, 1414, 1428, 1429, 1429, 1431, 1468, 1468, 1470, 1472, 1483, 1486, 1489, 1494, 1497, 1506, 1524, 1529, 3077, 3078, 3078, 3083, 3084, 3085, 3088, 3088, 3089, 3089, 3090, 3091, 3138, 3139, 3139, 3140, 3141, 3142, 3148, 3148, 3150, 3151, 3152, 3153, 3259, 3264, 3288, 3291], "q = (1/2, 0, 1/2)": [-9, 35, 40, 40, 41, 47, 52, 53, 56, 66, 68, 69, 69, 72, 74, 75, 81, 83, 97, 102, 103, 106, 114, 116, 129, 138, 149, 150, 156, 160, 160, 160, 160, 162, 164, 170, 176, 176, 179, 180, 182, 188, 197, 204, 314, 315, 315, 316, 316, 318, 323, 323, 323, 324, 326, 328, 328, 332, 337, 343, 413, 414, 416, 418, 558, 559, 563, 563, 622, 623, 804, 804, 810, 811, 827, 830, 843, 847, 850, 852, 895, 896, 896, 897, 977, 977, 978, 979, 1001, 1002, 1038, 1043, 1057, 1057, 1057, 1058, 1060, 1060, 1167, 1171, 1173, 1176, 1193, 1193, 1209, 1212, 1213, 1214, 1248, 1249, 1262, 1264, 1265, 1265, 1325, 1326, 1326, 1326, 1340, 1340, 1340, 1342, 1380, 1380, 1380, 1380, 1407, 1407, 1410, 1410, 1429, 1429, 1430, 1430, 1468, 1468, 1470, 1471, 1483, 1487, 1490, 1492, 1496, 1506, 1524, 1529, 3077, 3078, 3078, 3083, 3084, 3085, 3088, 3089, 3089, 3089, 3091, 3091, 3138, 3139, 3139, 3141, 3141, 3141, 3147, 3148, 3150, 3151, 3152, 3153, 3259, 3262, 3288, 3289], "q = (0, 0, 3/2)": [-8, 35, 35, 46, 46, 46, 49, 54, 58, 58, 59, 61, 69, 69, 76, 76, 83, 83, 99, 99, 112, 112, 116, 117, 129, 135, 152, 156, 156, 157, 157, 160, 160, 165, 165, 171, 175, 175, 180, 180, 180, 186, 196, 201, 312, 312, 315, 315, 322, 322, 322, 322, 324, 324, 328, 328, 330, 331, 337, 343, 413, 413, 416, 416, 560, 560, 562, 562, 623, 623, 803, 804, 808, 813, 825, 836, 844, 844, 850, 850, 895, 895, 896, 896, 978, 978, 978, 978, 1000, 1002, 1034, 1048, 1057, 1057, 1058, 1058, 1060, 1062, 1167, 1167, 1176, 1176, 1191, 1193, 1212, 1212, 1215, 1215, 1247, 1250, 1261, 1261, 1262, 1262, 1326, 1326, 1326, 1326, 1339, 1339, 1342, 1342, 1380, 1380, 1380, 1380, 1405, 1406, 1414, 1414, 1427, 1427, 1430, 1430, 1469, 1469, 1469, 1469, 1483, 1483, 1491, 1494, 1506, 1506, 1511, 1537, 3077, 3077, 3079, 3083, 3083, 3086, 3087, 3087, 3089, 3089, 3091, 3091, 3139, 3139, 3139, 3140, 3142, 3142, 3147, 3149, 3150, 3150, 3152, 3152, 3259, 3266, 3287, 3295]}, "dispersion_cm-1": {"(ζ, 0, 0)": {"ζ = 0": [-19, 0, 0, 0, 46, 52, 54, 59, 60, 65, 66, 66, 69, 69, 71, 79, 83, 83, 95, 101, "…", 3153, 3258, 3261, 3288, 3288], "ζ = 3/4*": [-11, 31, 35, 35, 44, 50, 53, 55, 57, 61, 62, 64, 70, 74, 75, 79, "…", 3152, 3259, 3265, 3287, 3293], "ζ = 3/2": [-10, 28, 29, 41, 42, 50, 53, 56, 57, 61, 63, 69, 70, 74, 75, "…", 3153, 3259, 3264, 3287, 3291]}, "(ζ, ζ, 0)": {"ζ = 0": [-19, 0, 0, 0, 46, 52, 54, 59, 60, 65, 66, 66, 69, 69, 71, 79, 83, 83, 95, 101, "…", 3153, 3258, 3261, 3288, 3288], "ζ = 1/3*": [-9, 25, 37, 38, 48, 52, 53, 56, 58, 61, 65, 67, 72, 73, 75, "…", 3153, 3259, 3263, 3288, 3290], "ζ = 1/2": [-10, 28, 29, 41, 42, 50, 53, 56, 57, 61, 63, 69, 70, 74, 75, "…", 3153, 3259, 3264, 3287, 3291]}, "(0, 0, ζ)": {"ζ = 0": [-19, 0, 0, 0, 46, 52, 52, 60, 60, 65, 66, 66, 69, 69, 71, 71, 83, 83, 95, 95, 103, 114, 114, 129, "…", 3153, 3153, 3261, 3266, 3288, 3295], "ζ = 3/4*": [-16, 19, 19, 41, 47, 50, 50, 52, 57, 60, 60, 63, 72, 72, 76, 76, 81, 81, 98, 98, 112, 112, 114, "…", 3152, 3152, 3260, 3266, 3288, 3295], "ζ = 3/2": [-8, 35, 35, 46, 46, 46, 49, 54, 58, 58, 59, 61, 69, 69, 76, 76, 83, 83, 99, 99, 112, 112, 116, "…", 3152, 3152, 3259, 3266, 3287, 3295]}}, "density_of_states": {"bin_width_cm-1": 200, "percent_of_modes": [24, 10, 5, 1, 11, 9, 13, 11, 0, 0, 0, 0, 0, 0, 0, 14, 2], "percent_imaginary": 0.6}, "mean_frequency_cm-1": null, "zero_point_energy_meV_per_atom": null, "vibrational_entropy_J_per_K_mol_atoms": null, "isochoric_heat_capacity_J_per_K_mol_atoms": null}, "ground_state": {"method": "r²SCAN+rVV10", "program": "our DFT code", "energy_above_hull_meV_per_atom": 128, "magnetic_order": "none"}, "notes_on_the_results": {"notes": ["There are imaginary modes at 4 of the 4 wavevectors that were calculated. The lowest calculated mode is 19i cm⁻¹ at Γ. It has 96% of its kinetic energy on Cl, and moves the atoms mostly perpendicular to c. Cl moves furthest. So the crystal would probably distort at 0 K, unless zero-point motion prevents it. Heat can make such a structure stable, which harmonic phonons can't show.", "The sums over the modes don't count as values, since they need every mode to be real. With every imaginary mode, which is 0.6% of all, taken as a real one of the same size, the sums over the zone give a mean frequency of 1117 cm⁻¹, a zero-point energy of 207.7 meV per atom, and at 298 K an entropy of 13.5 and a heat capacity of 10.3 J/(K·mol of atoms). The lowest gap in the spectrum runs from 210 to 312 cm⁻¹."]}, "run_times": {"this_property": ["Our DFT code, r²SCAN+rVV10 single point, 158 runs: from 25 s (58 atoms, 4×4×4 k-mesh) to 3.7 min (116 atoms, 32 k-points) on 16 vCPUs (Intel Xeon), summing to 2.9 h.", "Our DFT code, r²SCAN DFPT permittivity and Born charges with their ground state (58 atoms, 3×3×3 k-mesh, further k-points of its own for the field's response): 23 s on 16 vCPUs (Intel Xeon).", "phonopy, phonon spectrum and thermal properties from given force constants (58 atoms): 32 s on 4 vCPUs (Intel Xeon).", "phonopy, phonon density of states from given force constants (58 atoms): 4 s on 4 vCPUs (Intel Xeon).", "phonopy, phonon dispersion from given force constants (58 atoms): 4 s on 4 vCPUs (Intel Xeon).", "Together these used 46 vCPU-hours."]}}